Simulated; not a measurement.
{"material": "amorphous SiO₂/largely crystalline HfO₂ with an oxide layer of 75% Ag and 25% Mg", "family": "dipole layers between amorphous silica and largely crystalline hafnia", "design": {"dopant": "Mg", "codopant": "Ag", "share": 75}, "added_cations_1e14_per_cm2": {"Ag": 5.44, "Mg": 1.81}, "method": "Learned potentials made this structure. NEP89 quenched the two films, and PET-MAD relaxed them, and then, with every mass set to 25 u, melted the middle of the stack at 5000 K, held it at 3200 K for 4.5 ps, cooled it to 1400 K in 9 ps and then to 100 K, and relaxed it. r²SCAN at 500 eV (PAW, Γ point, dipole correction) then relaxed it for up to 12 steps, towards 0.12 eV/Å. Atoms tagged 0 stayed where the potentials put them, and those tagged 2 moved as one body. The undoped stacks' and crystalline oxides' values were calculated beforehand in the DFT code, with the same PAW files. A threshold shift is the vacuum step of a blank, which is the same stack with a layer of HfO₂, less this stack's.", "check_against_measurements": "This method missed its check: for six elements, differences between mean shifts were 0.32 V off, where 0.25 was allowed and predicting no change gives 0.44. That supports a large change's direction, and not its size. The other quantities are unchecked. No measured shift was compared for Ag.", "limits": "There is no silicon channel, gate metal or fixed charge, and the layer was put at the interface by hand. The potentials have no explicit long-range electrostatics. PET-MAD's energies favour large dipoles more than r²SCAN's do, so it probably exaggerates differences between layers. The slab's free faces can set its gap. The melt's height is fixed by an assumed volume for each oxide, which the added thickness mostly repeats.", "note": "This is one small glass. Its step scatters from glass to glass by 0.6 to 1.2 V, depending on the layer, so only the mean of many is a prediction. A state's shares are as the DFT code divides it among the atoms, and another division would give other shares.", "zero_of_the_shifts": "The blank only adds HfO₂ to HfO₂, which should shift nothing, yet its vacuum step lies 0.26 ± 0.05 V from that of the stack with no layer, for an unknown cause. So the zero of these shifts is unsure by about that much, and those from the blank were mostly more negative than the measured ones.", "threshold_shift_of_all_cells_V": {"mean": -0.831, "standard_error": 0.078, "cells": 123, "mean_from_the_stack_with_no_layer": -0.569}, "r2SCAN": {"vacuum_step_hafnia_less_silica_eV": -1.222, "slab_gap_eV": 1.717, "highest_filled_state_shares": {"O": 0.42, "Si": 0.01, "Hf": 0.02, "Ag": 0.55, "Mg": 0.0}, "lowest_empty_state_shares": {"O": 0.36, "Si": 0.02, "Hf": 0.03, "Ag": 0.58, "Mg": 0.01}, "threshold_shift_V": 0.675, "largest_force_left_eV_per_angstrom": 0.109, "dopants": {"Ag": {"effective_coordination_number": 3.3, "oxygen_bond_angstrom": 2.38, "share_of_its_oxygens_on_Si": 0.71, "share_of_its_oxygens_on_Hf": 0.53}, "Mg": {"effective_coordination_number": 3.61, "oxygen_bond_angstrom": 2.003, "share_of_its_oxygens_on_Si": 1.0, "share_of_its_oxygens_on_Hf": 0.0}}, "Si_O_Si_bridges": 41, "oxygens_on_one_Si": 13, "O_O_bonds": 0}, "structure_from_the_learned_potentials": {"cell_angstrom": [10.5, 10.5, 28.0], "elements": "O O Si Si O O O O O Si O O O Si Si Si O O Si O Si O O Si O Si O Si O O O O O O O Si Si O Si O Si Si Si O O O Si Si O Si O O O O Si O O Si O O O O O O Si O O O O O Si O Hf O O O O Hf Hf Hf O O O O O Hf O Hf O Hf O O O O Hf Hf O O Hf O O O Hf Hf Hf O O O O Hf O O Hf O O Hf Hf O O O O O O O O Hf O Hf O O O O Hf O O O Hf Hf O Hf O O Hf O Ag O Ag Ag Mg O Mg Ag O Ag O Ag O", "tags": "0101110001010011111010110011101101100000001000010100000110111011010100112212122211112121211122221212111212221122211211221221111211121221222112121111111111111", "positions_angstrom": [[4.548, 9.423, 6.043], [9.81, 3.539, 9.102], [1.286, 8.733, 8.652], [0.567, 2.582, 9.427], [7.597, 3.345, 15.525], [3.815, 1.991, 10.78], [8.358, 1.677, 8.213], [8.595, 7.397, 7.507], [8.01, 4.345, 7.318], [4.752, 5.575, 9.866], [7.079, 8.586, 5.554], [0.18, 1.569, 10.642], [4.397, 6.359, 8.43], [4.321, 5.8, 6.934], [2.799, 2.015, 14.913], [2.915, 1.956, 12.113], [8.925, 8.556, 9.913], [9.374, 4.569, 12.423], [9.796, 5.768, 11.42], [0.946, 1.65, 8.195], [9.354, 7.282, 8.968], [2.76, 8.645, 7.965], [5.939, 1.44, 9.445], [8.352, 1.9, 15.39], [8.089, 6.135, 5.327], [7.242, 4.876, 5.974], [4.554, 8.536, 13.567], [4.627, 2.424, 9.418], [4.98, 6.082, 13.87], [6.336, 0.711, 5.071], [3.702, 5.452, 17.323], [3.389, 5.396, 10.782], [6.229, 2.314, 7.111], [3.519, 3.021, 15.963], [2.007, 3.368, 12.111], [0.662, 1.818, 6.584], [0.393, 9.435, 5.977], [3.767, 2.085, 8.045], [6.037, 2.273, 5.513], [2.039, 2.406, 6.009], [8.977, 3.139, 7.782], [6.831, 1.205, 8.111], [0.732, 0.104, 11.139], [0.237, 0.528, 5.678], [6.647, 10.227, 7.49], [4.456, 2.57, 5.372], [3.451, 2.866, 6.628], [8.946, 8.598, 11.555], [1.895, 8.942, 5.536], [2.063, 4.545, 10.926], [9.952, 2.892, 6.5], [6.951, 3.549, 5.002], [3.434, 4.455, 6.91], [9.718, 8.455, 5.384], [8.378, 7.651, 5.919], [5.775, 6.394, 10.736], [1.793, 3.612, 9.63], [3.227, 8.516, 6.391], [10.03, 9.833, 11.94], [0.891, 5.572, 11.218], [1.938, 0.62, 12.128], [3.613, 6.975, 6.063], [3.964, 0.397, 18.658], [5.08, 3.984, 9.481], [6.135, 9.835, 5.993], [9.081, 5.984, 9.942], [0.512, 7.299, 8.829], [9.653, 7.234, 12.144], [0.296, 9.447, 7.59], [5.799, 5.492, 6.367], [4.047, 7.256, 14.37], [1.342, 9.622, 10.011], [1.492, 0.148, 21.469], [5.327, 8.902, 20.99], [8.042, 7.182, 15.469], [0.124, 0.151, 22.942], [3.92, 7.151, 19.121], [9.329, 1.897, 22.569], [1.491, 7.148, 21.468], [9.329, 8.896, 22.572], [9.253, 1.825, 14.078], [9.215, 3.536, 18.979], [1.323, 2.475, 14.525], [1.172, 5.404, 17.301], [5.372, 7.15, 22.948], [2.534, 7.115, 17.55], [8.184, 0.147, 22.997], [5.084, 5.441, 18.857], [2.604, 1.898, 21.185], [10.318, 5.401, 18.839], [1.077, 8.841, 17.185], [9.199, 0.254, 19.039], [0.124, 7.15, 22.942], [8.184, 3.648, 22.996], [4.076, 8.896, 22.573], [6.74, 7.148, 21.474], [6.473, 3.748, 19.356], [0.077, 5.403, 20.984], [2.376, 10.466, 17.474], [7.852, 1.898, 21.185], [1.223, 7.175, 19.251], [6.441, 0.083, 19.357], [7.695, 3.756, 17.602], [1.492, 3.648, 21.468], [5.071, 8.877, 18.837], [8.183, 7.147, 22.998], [5.372, 0.149, 22.946], [7.853, 5.399, 21.185], [6.535, 1.933, 17.55], [5.201, 1.936, 18.975], [7.854, 8.897, 21.186], [5.372, 3.649, 22.948], [4.076, 5.397, 22.574], [9.188, 7.153, 19.057], [3.951, 3.517, 18.881], [4.077, 1.896, 22.575], [7.767, 7.145, 17.493], [6.439, 7.167, 19.265], [0.077, 8.902, 20.985], [5.326, 5.402, 20.99], [6.421, 5.404, 17.334], [0.124, 3.649, 22.94], [2.931, 3.648, 22.996], [3.721, 1.933, 13.514], [7.425, 0.54, 15.537], [10.424, 1.896, 18.824], [1.466, 1.901, 17.47], [6.741, 0.147, 21.474], [6.388, 8.932, 17.319], [8.934, 5.386, 17.323], [2.82, 7.182, 15.349], [2.932, 0.147, 22.996], [7.671, 0.098, 17.641], [0.077, 1.902, 20.983], [2.605, 8.898, 21.182], [1.23, 0.04, 19.274], [9.328, 5.397, 22.57], [6.74, 3.648, 21.474], [5.325, 1.903, 20.99], [2.448, 3.798, 17.555], [8.902, 8.961, 17.333], [2.931, 7.147, 22.995], [10.295, 8.89, 18.86], [2.604, 5.398, 21.183], [10.23, 7.831, 15.482], [7.49, 8.682, 12.21], [8.377, 5.497, 14.213], [5.426, 4.288, 15.139], [5.899, 7.428, 12.333], [3.645, 8.842, 17.338], [10.492, 3.108, 13.252], [0.332, 0.204, 14.514], [1.224, 3.695, 19.318], [5.165, 10.191, 15.027], [2.814, 0.485, 15.536], [7.817, 9.149, 14.399], [9.089, 1.818, 16.926]]}, "structure_after_r2SCAN": {"cell_angstrom": [10.5, 10.5, 28.0], "elements": "O O Si Si O O O O O Si O O O Si Si Si O O Si O Si O O Si O Si O Si O O O O O O O Si Si O Si O Si Si Si O O O Si Si O Si O O O O Si O O Si O O O O O O Si O O O O O Si O Hf O O O O Hf Hf Hf O O O O O Hf O Hf O Hf O O O O Hf Hf O O Hf O O O Hf Hf Hf O O O O Hf O O Hf O O Hf Hf O O O O O O O O Hf O Hf O O O O Hf O O O Hf Hf O Hf O O Hf O Ag O Ag Ag Mg O Mg Ag O Ag O Ag O", "tags": "0101110001010011111010110011101101100000001000010100000110111011010100112212122211112121211122221212111212221122211211221221111211121221222112121111111111111", "positions_angstrom": [[4.548, 9.423, 6.043], [9.81, 3.557, 9.091], [1.286, 8.733, 8.652], [0.587, 2.625, 9.398], [7.724, 3.553, 15.327], [3.796, 2.024, 10.708], [8.358, 1.677, 8.213], [8.595, 7.397, 7.507], [8.01, 4.345, 7.318], [4.801, 5.579, 9.845], [7.079, 8.586, 5.554], [0.231, 1.625, 10.625], [4.397, 6.359, 8.43], [4.321, 5.8, 6.934], [2.908, 2.207, 14.799], [2.919, 2.018, 12.045], [8.95, 8.615, 9.859], [9.447, 4.658, 12.378], [9.844, 5.846, 11.37], [0.946, 1.65, 8.195], [9.356, 7.309, 8.955], [2.76, 8.645, 7.965], [5.949, 1.442, 9.445], [8.449, 2.092, 15.205], [8.089, 6.135, 5.327], [7.242, 4.876, 5.974], [4.536, 8.751, 13.361], [4.654, 2.444, 9.388], [4.989, 6.308, 13.75], [6.336, 0.711, 5.071], [3.799, 5.698, 17.124], [3.445, 5.386, 10.764], [6.229, 2.314, 7.111], [3.646, 3.238, 15.808], [1.988, 3.415, 12.01], [0.662, 1.818, 6.584], [0.393, 9.435, 5.977], [3.767, 2.085, 8.045], [6.037, 2.273, 5.513], [2.039, 2.406, 6.009], [8.977, 3.139, 7.782], [6.831, 1.205, 8.111], [0.763, 0.154, 11.115], [0.237, 0.528, 5.678], [6.647, 10.227, 7.49], [4.456, 2.57, 5.372], [3.451, 2.866, 6.628], [8.987, 8.669, 11.498], [1.895, 8.942, 5.536], [2.079, 4.597, 10.838], [9.952, 2.892, 6.5], [6.951, 3.549, 5.002], [3.434, 4.455, 6.91], [9.718, 8.455, 5.384], [8.378, 7.651, 5.919], [5.82, 6.414, 10.698], [1.805, 3.677, 9.535], [3.227, 8.516, 6.391], [10.042, 9.909, 11.895], [0.937, 5.656, 11.124], [1.968, 0.666, 12.112], [3.613, 6.975, 6.063], [4.073, 0.622, 18.497], [5.132, 3.994, 9.443], [6.135, 9.835, 5.993], [9.063, 6.024, 9.926], [0.512, 7.299, 8.829], [9.732, 7.324, 12.074], [0.296, 9.447, 7.59], [5.799, 5.492, 6.367], [4.038, 7.489, 14.187], [1.359, 9.646, 9.998], [1.588, 0.391, 21.263], [5.422, 9.145, 20.784], [8.175, 7.425, 15.282], [0.219, 0.395, 22.736], [4.024, 7.386, 18.929], [9.424, 2.141, 22.363], [1.587, 7.391, 21.262], [9.424, 9.139, 22.366], [9.37, 1.937, 13.92], [9.318, 3.761, 18.764], [1.418, 2.638, 14.45], [1.267, 5.642, 17.097], [5.468, 7.394, 22.742], [2.629, 7.354, 17.371], [8.279, 0.391, 22.791], [5.188, 5.682, 18.649], [2.699, 2.141, 20.979], [10.419, 5.636, 18.63], [1.175, 9.093, 17.001], [9.297, 0.494, 18.853], [0.22, 7.394, 22.736], [8.279, 3.892, 22.79], [4.172, 9.14, 22.367], [6.836, 7.391, 21.268], [6.576, 3.986, 19.149], [0.172, 5.647, 20.778], [2.488, 10.692, 17.323], [7.947, 2.141, 20.98], [1.32, 7.413, 19.052], [6.545, 0.33, 19.154], [7.796, 3.993, 17.4], [1.587, 3.891, 21.262], [5.177, 9.114, 18.636], [8.279, 7.39, 22.792], [5.468, 0.393, 22.74], [7.948, 5.642, 20.979], [6.63, 2.176, 17.348], [5.3, 2.179, 18.775], [7.95, 9.14, 20.98], [5.468, 3.893, 22.742], [4.171, 5.64, 22.368], [9.29, 7.393, 18.846], [4.054, 3.758, 18.68], [4.172, 2.14, 22.369], [7.875, 7.381, 17.287], [6.541, 7.405, 19.059], [0.173, 9.145, 20.779], [5.421, 5.646, 20.784], [6.522, 5.635, 17.124], [0.219, 3.892, 22.734], [3.027, 3.892, 22.79], [3.798, 2.094, 13.391], [7.479, 0.768, 15.367], [10.523, 2.126, 18.623], [1.582, 2.133, 17.294], [6.837, 0.39, 21.268], [6.487, 9.172, 17.117], [9.038, 5.616, 17.123], [2.809, 7.432, 15.165], [3.027, 0.391, 22.79], [7.77, 0.33, 17.453], [0.172, 2.146, 20.777], [2.701, 9.141, 20.976], [1.325, 0.284, 19.087], [9.424, 5.641, 22.364], [6.836, 3.892, 21.268], [5.421, 2.146, 20.784], [2.552, 4.043, 17.366], [9.007, 9.206, 17.134], [3.026, 7.391, 22.789], [10.386, 9.133, 18.66], [2.699, 5.641, 20.978], [10.37, 8.018, 15.265], [7.528, 8.748, 12.134], [8.384, 5.653, 14.101], [5.55, 4.487, 14.926], [5.92, 7.567, 12.219], [3.75, 9.069, 17.15], [10.598, 3.231, 13.153], [0.421, 0.33, 14.539], [1.324, 3.945, 19.111], [5.262, 10.381, 14.829], [2.97, 0.685, 15.41], [7.922, 9.408, 14.262], [9.194, 2.014, 16.73]]}, "run_times": ["melt and quench of 2 cells with the learned potential PET-MAD, 64 runs (157 atoms): 2,581 to 6,597 s each on 4 vCPUs (AMD EPYC, Intel Xeon).", "r²SCAN relaxation, 125 runs (157 atoms): 120 to 1,118 s each on 16 vCPUs (AMD EPYC, Intel Xeon).", "HSE06 single point, 4 runs (157 atoms): 373 to 488 s each on 16 vCPUs (AMD EPYC)."]}